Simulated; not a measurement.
{"film": "amorphous In–Ga–Zn oxide (In:Ga:Zn = 5:1:3)", "defect": "an oxygen vacancy", "series": "Oxygen vacancies in amorphous In–Ga–Zn oxide (In:Ga:Zn = 5:1:3), from site to site", "method": "Plane-wave PAW DFT in our DFT code, at the one k-point (¼, ¼, ¼) and at the film's own fixed lattice. r²SCAN found the structures, with the middle of a smooth cutoff at 330 eV in the searches and then at 540 eV. HSE06, DD-PBE0 and HISS are single points at those structures, at 510 eV. DD-PBE0 has 1/ε∞ = 0.255 of exact exchange, by the film's calculated ε∞, and HISS is a double range-separated hybrid. An even number of electrons was relaxed without spin, and then tested for a lower magnetic state in r²SCAN, but in the hybrids only at saddles with a narrow gap. \"HSE06, relaxed\" is no single point, but has each structure converged again in HSE06. At each charge DFT relaxed starting structures about the site, and for a full shell that stayed there a learned potential proposed more. The lowest form at the site was taken, which needn't be the lowest in the cell. Where hops were searched, it then settled, step by step, into any lower minimum that it reaches with its electrons kept, either over less than 0.2 eV or, if that minimum is no hop away, by a way no higher than its lowest hop. Values are for the settled form unless they say otherwise. A vacancy lies at that O site of the perfect film which is left over when all O are matched to those by the least movement, so it can move while trapped electrons stay on some of the same metals. An ionised one often settles at another site, and its main level then includes that move. Annealing, which wasn't done, would let an ionised one find lower sites and the glass close up further about it, and so raise its levels. A formation energy has the Fermi level at the conduction edge, counts O from ½O₂ and H from ½H₂ at rest, and has Kumagai and Oba's correction for a charge's images. A level (q/q′) is the Fermi level at which those charges tie. Levels are counted from the same method's conduction edge in the perfect cell, with its atoms at rest, so a negative one is in the gap and a positive one in the band. That edge is at Γ, from a 2×2×2 mesh. Electrons that spread over more than a quarter of the atoms are the band's, and give no value. Atoms' shares and charges, lengths and harmonic wavenumbers are r²SCAN's. A free energy adds the ideal gas and three modes for each atom that comes or goes, and no other change in the film's vibrations or edges. To see whether the glass itself had relaxed, each full shell's form was undone, with any missing O put back in the best of up to 25 holes. A form one hop away wasn't, and may include such a gain. It's the end of one of the lowest few hops, and others may end lower. In, Ga and Zn count as bonded to O within 2.65, 2.35 and 2.5 Å, and to H within 2.45, 2.2 and 2.25. A bond to O is broken or made if it passes that by 0.15 Å on both sides. Coordinates are in Å from the O, the vacant site, the H or the middle of two H.", "film's_making": "The film is modelled by 6 cubic, periodic and stoichiometric cells of 168 atoms, with no surface and no hydrogen of their own. A learned potential cooled each from a melt, at 10 K/ps from 1,900 to 700 K, at no pressure. 2 more of this film's cells were dropped for beginning to crystallise. r²SCAN relaxed the cells to zero pressure, though a cube keeps a shear stress of about 1 GPa, and aged them: it put a vacancy (neutral, and +2) or a proton at each O, or a hydride beside each metal atom, relaxed, undid that and relaxed again, and kept any form that was over 0.04 eV lower with no O–O or metal–metal bond. A wider search can still find lower ones. A sputtered or ALD film isn't made so, and its structure may differ.", "known_errors": "At 34 sites r²SCAN's search was repeated with twice the effort and another seed. Of their 60 forms, 49 kept their energy within 0.05 eV. Seven came out lower, by up to 0.4 eV (about 30% of r²SCAN's gap), and four higher, by up to 0.75. Forms in five compositions were relaxed again in cells eight times as large, in r²SCAN at the lower cutoff and with no new search. Some bare vacancies then gave their electrons to the band, and fell by 0.4 to 1.5 eV (30% of r²SCAN's gap or more), so the small cell can hold forms that a film wouldn't. They were all three neutral ones whose filled level lay within 0.3 eV of the conduction edge, three of 13 from there to 0.7, and seven of nine at +1 within 0.6, but none of 13 deeper forms. With electrons kept at the defect, 39 levels moved by 0.05 eV (root mean square; 4% of that gap), and 81 formation energies by 0.06, but 20 others, in which more than five atoms move over 0.5 Å, by 0.18 (15%). At the same structures, 16 r²SCAN levels differed in VASP by 0.04 eV, and 40 formation energies by 0.07 (root mean squares; 3 and 5% of the gap). From each method's conduction edge, 29 levels lay on average 0.57 eV higher in r²SCAN than in the RPA with G₀W₀'s edge, and 0.40 higher in HSE06 (19 and 14% of G₀W₀'s gap). DD-PBE0's and HISS's differed from the RPA's by 2 and 5% of it (root mean squares), though their gaps are 17% wider. Where the ionised vacancy barely stays at its site, how far it settles depends on the search. ", "lab_check": "We found no measured thermodynamic level or formation energy of this defect in an amorphous film, so those and their trends with composition are unchecked. In crystalline ZnO, each method makes the vacancy deep, with no stable +1 charge, as is observed. Its filled level's depth there was 32% (1.0 eV) less than its absorption peak's energy in HSE06, which misses our bar of 0.8 eV, and 9 to 11% less in DD-PBE0 and HISS. With no bar set, 53 neutral vacancies' filled levels in amorphous InGaZnO₄ were compared with the mean optical depths of states in two sorts of transistor, which were put down to vacancies only by comparison with DFT. On average HSE06's were 17 and 31% too shallow, DD-PBE0's 36 and 13% too deep, and HISS's within 15%. HSE06's gap of amorphous InGaZnO₄ is 21% under measured ones, and DD-PBE0's and HISS's are 8 to 9% over.", "cell": {"atoms": "In40 Ga8 Zn24 O96", "side_Å": 13.02, "film's_density_g/cm³": 6.31}, "site": "cell 4, site 115 (In2Zn2), an O that was chosen at random, apart from its cell's others", "that_O_in_the_perfect_film": {"its_metals_(and_how_many_O_each_has)": "Zn at 1.91 Å (4 O), In at 2.10 Å (5 O), Zn at 2.19 Å (5 O), In at 2.34 Å (6 O)", "Bader_charge_e": -1.29, "electron's_potential_energy_over_the_mean_at_O_eV": 0.64, "atoms_within_3.5_Å_xyz": "O 0.00 0.00 0.00; Zn 0.35 1.45 1.19; In 0.28 -2.03 -0.45; Zn 1.93 0.46 -0.92; In -2.31 -0.07 -0.40; O -1.77 -2.08 0.28; O 1.28 -1.14 -2.16; O -1.53 0.70 -2.28; O 2.20 1.77 0.50; O -0.74 2.88 0.23; Zn -0.60 2.45 -1.68; O 1.17 1.72 -2.34; O -2.74 0.79 1.56; O 2.21 -2.55 0.24; In 0.20 0.15 -3.39; O -1.17 -1.41 2.90"}, "cell's_gap_eV": {"r²SCAN": 1.19, "HSE06": 2.26, "DD-PBE0": 3.0, "HISS": 3.17, "HSE06, relaxed": 2.32}, "calculated_static_permittivity_in_the_correction": 14.3, "charges": [{"charge": "+2", "starting_structures": "22, of which 1 went to another place or bonding", "film's_change": {"furthest_move": "Zn by 1.04 Å", "move_over_0.5_Å": "2 Zn", "bonds_broken": "1 In–O and 1 Zn–O", "bonds_made": "1 In–O and 1 Zn–O"}, "atoms_within_3.5_Å_xyz": "In 0.33 -2.29 -0.43; O 1.24 -1.05 -1.88; O -1.65 -1.86 0.18; Zn 2.22 0.51 -1.02; Zn 0.57 2.17 1.18; O -1.50 0.62 -2.11; In -2.64 -0.06 -0.44; O 2.25 1.71 0.46; Zn -0.61 2.36 -1.72; O -0.80 2.97 0.13; O 1.18 1.68 -2.31; O -2.77 0.80 1.52; In 0.19 0.07 -3.32; O -1.16 -1.39 2.90; O 2.33 -2.57 0.19", "formation_energy_eV": {"r²SCAN": 2.32, "HSE06": 2.47, "DD-PBE0": 3.14, "HISS": 3.43, "HSE06, relaxed": 2.53}, "of_which_the_images'_correction_in_r²SCAN_eV": 0.41, "a_lower_form_one_hop_away": {"hop": "the vacancy moves", "barrier_in_r²SCAN_eV": 0.94, "formation_energy_eV": {"r²SCAN": 1.38, "HSE06": 1.58, "DD-PBE0": 2.25, "HISS": 2.68, "HSE06, relaxed": 1.63}}}, {"charge": "+1", "starting_structures": "3, of which 3 gave electrons to the conduction band", "no_form": "r²SCAN found none here, and the hybrids weren't tried."}, {"charge": "0", "starting_structures": "37, of which 28 gave electrons to the conduction band", "trapped_electrons": {"of_the_highest_filled_level": "In with 3 O has 23% (and gains 0.76 e), Zn with 3 O has 17% (and gains 0.33 e)", "closest_of_those_metals": "In–Zn at 2.76 Å, against 3.85 in the perfect film"}, "film's_change": {"furthest_move": "In by 0.96 Å", "move_over_0.5_Å": "1 In", "bonds_broken": "1 In–O"}, "atoms_within_3.5_Å_xyz": "In 0.42 -1.28 0.15; Zn 0.43 1.31 1.10; O 1.27 -1.00 -1.94; Zn 2.24 0.59 -1.07; O -1.67 -1.93 0.22; In -2.58 -0.08 -0.46; O -1.49 0.70 -2.13; O -0.69 2.78 0.26; O 2.24 1.78 0.43; Zn -0.56 2.50 -1.68; O 1.21 1.74 -2.37; O -2.78 0.77 1.52; In 0.19 0.13 -3.34; O 2.21 -2.49 0.32; O -1.13 -1.40 2.85", "trapped_electrons'_Kohn–Sham_level_eV": {"r²SCAN": -0.56, "HSE06": -1.13, "DD-PBE0": -1.82, "HISS": -1.61, "HSE06, relaxed": -1.18}, "formation_energy_eV": {"r²SCAN": 3.54, "HSE06": 3.34, "DD-PBE0": 3.37, "HISS": 3.82, "HSE06, relaxed": 3.33}}], "level_(+2/0)_from_the_conduction_edge_eV": {"r²SCAN": 0.61, "HSE06": 0.43, "DD-PBE0": 0.12, "HISS": 0.2, "HSE06, relaxed": 0.4}, "that_level_with_the_lower_forms_one_hop_away_eV": {"r²SCAN": 1.08, "HSE06": 0.88, "DD-PBE0": 0.56, "HISS": 0.57, "HSE06, relaxed": 0.85}, "stable_charge_at_the_conduction_edge,_before_any_hop": {"r²SCAN": "+2", "HSE06": "+2", "DD-PBE0": "+2", "HISS": "+2", "HSE06, relaxed": "+2"}, "those_methods_agree_on_it": true, "notes": ["At charge 0, r²SCAN's search found a way under 0.2 eV high on which it gives electrons to the conduction band."], "note_on_the_runs": "A run of rough relaxations has up to four, with the time of all and the steps of the longest.", "run_times": ["rough r²SCAN relaxations of a search, in our DFT code, 22 runs (167 to 168 atoms): 70 to 424 s each on 8 vCPUs (AMD EPYC, Intel Xeon).", "relaxations with a learned potential, and not DFT, 2 runs (167 atoms): 7 s each on one shared H100.", "r²SCAN relaxation and single point, in our DFT code, 3 runs (167 to 168 atoms): 159 to 200 s each on 8 vCPUs (AMD EPYC).", "single points in HSE06, DD-PBE0, HISS, with the search for lower states, in our DFT code, 3 runs (167 to 168 atoms): 36 to 44 s each on one H200.", "HSE06 relaxation and single point, in our DFT code, 3 runs (167 to 168 atoms): 20 to 25 s each on one H200.", "the molecule O₂ in each method, in our DFT code (2 atoms): 43 s on one H200.", "r²SCAN force constants by finite differences, in our DFT code (168 atoms): 176 s on 8 vCPUs (AMD EPYC).", "rough r²SCAN relaxations of a search, in our DFT code (168 atoms): 12 s on one H200.", "r²SCAN relaxation and single point, in our DFT code (168 atoms): 15 s on one H200.", "single points in r²SCAN, HSE06, DD-PBE0, HISS, with the search for lower states, in our DFT code (168 atoms): 146 s on one H200.", "single points in HSE06, with the search for lower states, in our DFT code (168 atoms): 41 s on one H200."]}